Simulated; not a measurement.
{"formula": "NdMnPO", "space_group": "P4/nmm", "property": "orbital make-up of the electronic states", "method": {"name": "r²SCAN, with Löwdin's projections of the states", "program": "our DFT code", "known_error": "In our tests on 61 crystals, our DFT code and VASP agreed within 0.05 eV on a centre and 1 point on a share nine times in ten, but another choice of orbitals often changes a share by 10 to 60% of itself, and typically moves a centre by 0.1 eV, or by 0.3 for an early metal's d and 0.7 for a metal's p."}, "notes": ["Our DFT code projects the states on free atoms' orbitals, made orthogonal by Löwdin's method, and our own script averages over energy, so counts and shares are approximate.", "A shell's centre is the mean energy of the middle 80% of its filled states, over all its element's atoms, and its marks are the means around their 10% and 90% points. Its count includes its share of the bonds, so a formally empty shell has one too.", "What a shell has below the lowest energy that is counted, as in the 2s bands of N, O and F, is left out, so its count can be short.", "Energies are from the valence-band top, and states are counted down to −12 eV. A shell may have gaps between its marks, so its centre is a mean and needn't be a level. Weight in a distant band can pull a mark far out, and the centre too.", "The shares of the highest filled and the lowest empty state are means over any states that are degenerate with them. Those within 0.3 eV can differ, since a flatter band nearby can outweigh that state.", "The rest of the states lies in shells that aren't named, such as most elements' outer s, or in no orbital, as between the atoms. Most metals' empty p shells aren't projected on, so their neighbours' counts and shares take in part of that weight.", "The d shell of Nd is wide enough to take in part of the neighbours' states, so its weight in the filled states can be too high.", "The remaining notes are on the crystal's structure and ground state.", "Nd is calculated as trivalent, with its 4f electrons held in the core, so their moment and levels are left out. Its PAW file is pslibrary's, regenerated with an added f projector that was set by agreement with VASP.", "r²SCAN can choose the wrong magnetic order, or give one to a crystal that really has none."], "caution": "The crystal's structure or ground state is in some doubt; see the notes after the results.", "structure": {"origin_choice": 2, "cell": {"a": 4.005, "c": 8.728}, "sites": [["Nd", "2c", 0.25, 0.25, 0.3634], ["Mn", "2a", 0.75, 0.25, 0], ["P", "2c", 0.25, 0.25, 0.8416], ["O", "2b", 0.75, 0.25, 0.5]], "relaxed_in": "r²SCAN", "starting_structure": "a calculated one from the Materials Project"}, "values": {"filled_shells": {"Nd 5d": {"electrons_per_atom": 1.4, "centre_eV": -4.06, "lower_mark_eV": -6.2, "upper_mark_eV": -2.1}, "Mn 3d": {"electrons_per_atom": 5.6, "centre_eV": -2.91, "lower_mark_eV": -4.5, "upper_mark_eV": -0.9}, "P 3p": {"electrons_per_atom": 4.2, "centre_eV": -2.94, "lower_mark_eV": -4.9, "upper_mark_eV": -0.7}, "O 2p": {"electrons_per_atom": 4.8, "centre_eV": -3.74, "lower_mark_eV": -4.7, "upper_mark_eV": -2.6}}, "shares_within_0.3_eV_of_the_valence_band_top_percent": {"Mn 3d": 48, "P 3p": 42, "O 2p": 3, "Nd 5d": 3, "the rest": 4}, "shares_within_0.3_eV_of_the_conduction_band_bottom_percent": {"Mn 3d": 68, "Nd 5d": 14, "P 3p": 3, "O 2p": 2, "the rest": 14}, "shares_of_the_highest_filled_state_percent": {"Mn 3d": 48, "P 3p": 43, "O 2p": 3, "Nd 5d": 2, "the rest": 3}, "shares_of_the_lowest_empty_state_percent": {"Mn 3d": 71, "Nd 5d": 10, "P 3p": 1, "the rest": 17}}, "ground_state": {"method": "r²SCAN", "program": "our DFT code", "energy_above_hull_meV_per_atom": 0, "magnetic_order_without_4f_moments": "antiferromagnetic"}, "notes_on_the_results": {"notes": ["The remaining notes are on the crystal's structure and ground state.", "Without a U, the gap in r²SCAN of a compound with moments on an open d shell can be several times too narrow."]}, "run_times": {"this_property": ["Our DFT code, r²SCAN single point with density of states (8 atoms, 196 k-points, 1,372-point k-mesh for the density of states, spin-polarised): 30 s on 16 vCPUs (AMD EPYC)."]}}